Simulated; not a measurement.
{"formula": "Zn2GeSiP4", "space_group": "I-4", "property": "vacancy", "of": {"defect": "P vacancy", "charge": 0}, "method": {"name": "r²SCAN supercell, relaxed in a fixed cell", "program": "dft", "known_error": "In 25 pure metals the vacancy's energy was 0.3 eV from the measured one on average and up to 1.1 eV off, and five vacancies other than O's in compounds with a gap were 0.2 to 1.1 eV too low; no alloy or metallic compound was checked, and of magnetic compounds only two oxides, whose O vacancies were 0.3 and 0.9 eV too high."}, "notes": ["It is in a supercell of 64 atoms that repeats every 10.8 Å.", "In the compound the chemical potential of P is at most its element's, and wherever it is lower, the vacancy costs less by as much.", "Only the neutral defect was calculated, though in a crystal with a gap a charged one may cost less.", "The remaining notes are on the crystal's structure and ground state.", "The gap in r²SCAN is typically 20 to 30% too narrow, by our tests."], "values": {"formation_energy_with_its_atom_put_in_its_element_eV": 2.86, "the_same_with_no_atom_moved_eV": 3.33, "element_as": "black P (space group Cmce; measured enthalpies usually start from red P or else from white P, which lies higher)", "change_of_net_moment_muB": 1.0}, "structure": {"cell": {"a": 5.413, "c": 10.595}, "sites": [["Zn", "2a", 0, 0, 0], ["Zn", "2c", 0, 0.5, 0.25], ["Ge", "2b", 0, 0, 0.5], ["Si", "2d", 0, 0.5, 0.75], ["P", "8g", 0.2395, 0.2563, 0.6277]], "relaxed_in": "r²SCAN", "starting_structure": "a calculated one from the Open Quantum Materials Database"}, "ground_state": {"method": "r²SCAN", "program": "dft", "energy_above_hull_meV_per_atom": 0, "magnetic_order": "none"}, "notes_on_the_results": {"notes": ["Relaxing moves the nearest atoms: 1 Si by 0.08 Å inwards; 1 Ge by 0.37 Å inwards; 2 Zn by 0.30 Å outwards.", "The crystal's gap in r²SCAN is 1.39 eV, and the vacancy leaves 1.0 electrons in it, about 0.4 eV above the valence band, and 1.0 empty states in it, about 1.0 eV above the valence band.", "A learned potential (PET-OMat) gave DFT its first guess, and found no other low minimum by pushing the atoms around this vacancy. From the undistorted crystal, DFT reached the same energy."]}, "run_times": {"this_property": ["The learned potential PET-OMat, relaxations of a supercell with a vacancy (63 atoms, 1 defect position): 32 s on 16 vCPUs (AMD EPYC).", "r²SCAN relaxation in a fixed cell, 5 runs (9 k-points): from 28 s (64 atoms, 4 steps) to 65 s (63 atoms, spin-polarised, 5 steps) on 16 vCPUs (AMD EPYC), summing to 3.8 min.", "r²SCAN single point, 6 runs (63 atoms, spin-polarised): from 34 s (9 k-points) to 53 s (16 k-points) on 16 vCPUs (AMD EPYC), summing to 4.0 min.", "r²SCAN single point, 2 runs (8 atoms): 4 s (128 k-points) and 9 s (72 k-points) on 4 vCPUs.", "Together these used 2.2 vCPU-hours.", "Its runs, timed or not, include those on the perfect crystal, but not any shared ones behind its element's energy."]}}